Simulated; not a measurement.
{"formula": "Sr(NO3)2", "space_group": "Pa-3", "property": "relaxed structure and ground state", "method": {"name": "AM05", "program": "VASP 6.6.1", "in_general": "The crystal is relaxed with density functional theory in VASP, a plane-wave PAW code, using AM05, a GGA functional, with spin. DFT starts from a learned potential's guess (PET-MAD or PET-OMat) where that lies near the starting structure, and from the starting structure too where the guess goes far. A few collinear magnetic orders are tried wherever a moment survives, and the relaxation keeps the starting symmetry unless such an order lowers it. All this is at 0 K, for perfectly ordered crystals, without zero-point energy, spin–orbit coupling, a Hubbard U or long-range dispersion forces. VASP gives the energies, forces and stresses, and our own optimiser moves the atoms and the cell, with the stress corrected for the finite cutoff."}, "structure": {"cell": {"a": 7.853}, "sites": [["Sr", "4a", 0, 0, 0], ["N", "8c", 0.3407, 0.3407, 0.3407], ["O", "24d", 0.0292, 0.731, 0.7821]], "relaxed_in": "AM05", "starting_structure": "a measured one from the Crystallography Open Database", "before_relaxation": {"space_group": "Pa-3", "cell": {"a": 7.781}, "sites": [["Sr", "4a", 0, 0, 0], ["N", "8c", 0.3451, 0.3451, 0.3451], ["O", "24d", 0.0246, 0.7262, 0.785]]}}, "values": {"volume_Å3_per_atom": 13.45, "density_g_per_cm3": 2.9, "band_gap_eV": 3.85, "least_direct_gap_eV": 3.85, "magnetic_order": "none"}, "measured": ["Measured at an unlisted temperature: a = 7.781 Å (Nowotny and Heger, Acta Crystallographica C, 1983; COD 9011344). The relaxed volume is 2.8% larger. In the measured cell, the relaxed fractional coordinates put every atom within 0.06 Å of its measured place."], "notes_on_the_results": {"notes": ["Relaxed Sr(NO₃)₂: space group Pa-3, 36 atoms in the primitive cell, 13.45 Å³ per atom, 2.90 g/cm³", "Neighbours: Sr has 12 O (6 at 2.73 and 6 at 2.87 Å) [distorted SrO₁₂ cuboctahedron]. N has 3 O at 1.25 Å. O has 1 N at 1.25 Å and 2 Sr at 2.73 and 2.87 Å. The shortest Sr–N distance is 3.21 Å.", "Elemental O couldn't be calculated in AM05, so there is no formation energy.", "Magnetism: no moments survive from a start with parallel spins.", "Band gap (AM05): 3.85 eV, direct, at Γ."]}, "run_times": {"this_calculation": ["The learned potential PET-MAD, first guess at the structure, which DFT may not use (36 atoms): 12 s on 4 vCPUs (Intel Xeon).", "VASP, AM05 single point, 2 runs (36 atoms): 87 s (3×3×3 k-mesh, spin-polarised, light settings) and 2.5 min (54 k-points) on 32 vCPUs.", "The learned potential PET-OMat, finite-difference Hessian to precondition DFT's relaxation (36 atoms): 12 s on 4 vCPUs (AMD EPYC).", "VASP, AM05 relaxation (36 atoms, 3×3×3 k-mesh, 6 steps): 3.9 min on 32 vCPUs (Intel Xeon).", "VASP, AM05 single point with band energies (36 atoms, 3×3×3 k-mesh, bands at 24 k-points): 3.6 min on 32 vCPUs (Intel Xeon).", "Together these used 6.1 vCPU-hours."]}}